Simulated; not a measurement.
{"formula": "MnRuIr2", "space_group": "P4/mmm", "property": "magnetocrystalline anisotropy and orbital moments", "method": {"name": "r²SCAN with spin–orbit coupling, in the projected form, by second variation, summed by tetrahedra", "program": "dft", "known_error": "On 20 ferromagnetic metals in our tests, given their measured structures and orders, it had the measured easy direction for 16 and the anisotropy constant within a factor of two for 10, but another order can reverse its sign. r²SCAN has no unique form for spins that can tilt. On 60 random magnets with small cells, in the DFT code but with smearing, older PAW data and coarser k-meshes, the spin–orbit part in its multicollinear form, which we trust less, differed from the projected form's by a median of 21%, and had the other sign for 6. In the projected form, second variation came within 10% of self-consistent runs for 56 of the 58 of those that had both."}, "notes": ["With so heavy an element, second variation can be a third off a self-consistent result.", "The anisotropy is for 0 K, and includes the dipolar energy. We haven't tested the orbital moments against measurements.", "The remaining notes are on the crystal's structure and ground state.", "r²SCAN can give a metal moments that are too large, or that the real one lacks, and can choose the wrong order."], "caution": "The crystal's structure or ground state is in some doubt; see the notes after the results.", "structure": {"cell": {"a": 3.822, "c": 3.766}, "sites": [["Mn", "1a", 0, 0, 0], ["Ru", "1c", 0.5, 0.5, 0], ["Ir", "2e", 0, 0.5, 0.5]], "relaxed_in": "r²SCAN", "starting_structure": "a calculated one from the Alexandria database"}, "values": {"anisotropy_constant_MJ_per_m3": -7.72, "anisotropy_energy_meV_per_magnetic_atom": -2.7, "easy_plane_at_right_angles_to": "c", "direction_is_clear_of_the_k_point_error": true, "orbital_moments_μB": {"spins along c": {"Mn": 0.053, "Ru": 0.063, "Ir": 0.09}, "spins along a": {"Mn": 0.073, "Ru": 0.091, "Ir": 0.107}}}, "ground_state": {"method": "r²SCAN", "program": "dft", "energy_above_hull_meV_per_atom": 93, "magnetic_order": "antiferromagnetic", "kind_of_order_is_decided_in_this_method": false}, "notes_on_the_results": {"notes": ["In the calculated order, spins are opposed in half of the Mn–Mn pairs at 3.77 Å and in none at 3.82 Å. The real crystal's pattern can be another.", "Spin–orbit coupling is added to the collinear state by second variation. In r²SCAN the spin moments within atomic spheres are Mn ±3.30; Ru ±0.71; Ir ±0.34 and 0.00 μB. The magnetic atoms are taken to be those of Mn.", "The spins lie in the plane at right angles to c. Along c they cost 2.65 meV per magnetic atom more, so K = −7.72 MJ/m³, to within about 0.26 from the k-points and how they are summed.", "In meV per magnetic atom, the energy along a less that along c is made of −2.57 from spin–orbit coupling in second variation with smearing, −0.07 from removing the smearing and −0.01 from the dipolar fields between the atoms (without a sample's shape). Half the change in each element's spin–orbit energy is Mn +0.05, Ru +0.56, Ir −2.95. That splits what two elements cause together equally between them, and would add up to the first part if second order were exact.", "Orbital moments are means over a site's atoms, projected on orthogonalised (Löwdin) atomic orbitals, in second variation, and positive where parallel to the atom's spin.", "The dipolar part is summed over the spin density of the run without spin–orbit coupling. It leaves out each atom's field on itself, taking an atom to be all the points that lie nearest to it.", "In its projected form, r²SCAN sees the spin density only along the direction that is being tested, so a tilt of the spins away from that direction has no exchange field.", "The finest k-mesh has 1,600 points. The directions' energies are summed on it by tetrahedra, which have no smearing but converge more slowly with the k-mesh. The density, the spin and orbital moments and the elements' shares have a Gaussian smearing of 0.1 eV. The PAW data and the cutoff, of 627 eV, are the defaults of the DFT code.", "The remaining notes are on the crystal's structure and ground state.", "The magnetic order is undecided, since the lowest states are too close to rank with confidence.", "In its magnetic order, a distortion shifts atoms by up to 0.01 Å, which is averaged out in the structure that is given."]}, "run_times": {"this_property": ["r²SCAN single point (16 atoms, 200 k-points, spin-polarised): 63 s on 8 vCPUs (Intel Xeon).", "NumPy and SciPy, dipolar sum over the spin density: 12 s on 8 vCPUs (Intel Xeon).", "r²SCAN single point with force-theorem magnetic anisotropy, continued from the converged state (16 atoms, 200 k-points, 1,600-point k-mesh for the non-self-consistent bands, spin-polarised): 12 min on 8 vCPUs (Intel Xeon).", "Together these used 1.7 vCPU-hours."]}}